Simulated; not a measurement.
{"formula": "Pb4FeSb6S14", "space_group": "P2_1/c", "property": "the thermal expansion, the Grüneisen parameter, and the volume and bulk modulus when warm", "method": {"name": "quasi-harmonic phonons, starting from the crystal as relaxed in r²SCAN", "program": "The DFT code; the learned potential PET-OMat; the learned potential PET-MAD", "settings": {"functional": "r2SCAN", "axes": false}, "run_in": "r²SCAN", "as_run": ["Thermal expansion, quasi-harmonic to first order, in the DFT code with r²SCAN. The expansion isn't settled, since the crystal is unstable at the volume that it has at rest, with an imaginary mode of 47i cm⁻¹ at q = (1/2, 1/2, 0), which has 59% of its kinetic energy on Sb. In a magnet that may only mean that small shifts of the atoms put the electrons in another state, or in a metal that the functional overstates the moments. Here q is in the reciprocal axes of the conventional cell."], "in_general": "Phonons at a few wavevectors are calculated with the crystal pulled and pushed, after relaxing it in the chosen functional. Grüneisen's relation gives the expansion, at the volume of 0 K. Further anharmonicity and magnetic disorder are left out. For 50 simple crystals at 300 K, PBEsol and r²SCAN were typically 5–10% off measurement, and one time in ten a quarter off (Adachi, 2009; Corruccini and Gniewek, 1961; others). The DFT code gives the forces and stresses. Our own scripts take the compliance and the phonons by finite differences, and sum over the modes. Learned potentials, on structures that they relaxed, usually guide the choice of wavevectors and swelling."}, "structure": {"cell": {"a": 4.095, "b": 19.409, "c": 15.75, "beta": 92.14}, "sites": [["Pb", "4e", 0.0403, 0.1387, 0.1792], ["Pb", "4e", 0.0717, 0.2438, 0.4207], ["Fe", "2a", 0, 0, 0], ["Sb", "4e", 0.3544, 0.6611, 0.8751], ["Sb", "4e", 0.3591, 0.5548, 0.1052], ["Sb", "4e", 0.3918, 0.0579, 0.8172], ["S", "4e", 0.0133, 0.6017, 0.5831], ["S", "4e", 0.0303, 0.0083, 0.2844], ["S", "4e", 0.0572, 0.1062, 0.4985], ["S", "4e", 0.1039, 0.2027, 0.7172], ["S", "4e", 0.4107, 0.7304, 0.4538], ["S", "4e", 0.4382, 0.6617, 0.1869], ["S", "4e", 0.4726, 0.5449, 0.4064]], "relaxed_in": "r²SCAN", "starting_structure": "a measured one from the Crystallography Open Database"}, "values": {"mean_linear_thermal_expansion_at_300_K_by_r²SCAN_in_10⁻⁶/K": null, "mean_linear_thermal_expansion_from_300_to_1000_K_by_r²SCAN_in_10⁻⁶/K": null, "mean_Grüneisen_parameter_at_300_K_by_r²SCAN": null, "thermal_pressure_coefficient_at_300_K_by_r²SCAN_in_MPa/K": null, "Reuss_bulk_modulus_at_300_K_by_r²SCAN_in_GPa": null, "heat_capacity_at_constant_pressure_at_300_K_by_r²SCAN_in_J/(K·mol_of_atoms)": null, "volume_at_300_K_with_vibrations_by_r²SCAN_in_Å³_per_atom": null, "mean_linear_thermal_expansion_at_300_K_in_the_full_quasi-harmonic_approximation_by_r²SCAN_in_10⁻⁶/K": null, "share_of_the_positive_part_of_the_expansion_at_300_K_that_modes_with_a_negative_Grüneisen_parameter_cancel_by_r²SCAN_in_%": null}, "notes_on_the_results": {"notes": ["Thermal expansion, quasi-harmonic to first order, in the DFT code with r²SCAN. The expansion isn't settled, since the crystal is unstable at the volume that it has at rest, with an imaginary mode of 47i cm⁻¹ at q = (1/2, 1/2, 0), which has 59% of its kinetic energy on Sb. In a magnet that may only mean that small shifts of the atoms put the electrons in another state, or in a metal that the functional overstates the moments. Here q is in the reciprocal axes of the conventional cell."]}, "run_times": {"this_calculation": ["The learned potential PET-OMat, relaxation, and quasi-harmonic phonons in supercells (50-atom unit cell): 3.4 min on 16 vCPUs (AMD EPYC).", "The learned potential PET-OMat, search for soft phonons and shears in small supercells, with nothing relaxed (50-atom unit cell, 8 irreducible q-points): 3.0 min on 4 vCPUs (AMD EPYC).", "The learned potential PET-MAD, search for soft phonons and shears in small supercells, with nothing relaxed (50-atom unit cell, 8 irreducible q-points): 4.0 min on 4 vCPUs (AMD EPYC).", "r²SCAN single point, 86 runs (spin-polarised): from 2.3 min (100 atoms, 8 k-points) to 16 min (50 atoms, 56 k-points) on 16 vCPUs, summing to 6.8 h.", "r²SCAN single point, 152 runs (100 atoms, spin-polarised): from 6.6 min (30 k-points) to 30 min (28 k-points, 525 eV cutoff) on 32 vCPUs, summing to 28 h.", "Together these used 1020 vCPU-hours."]}}